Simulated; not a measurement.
{"formula": "Pd4AuHgAs", "space_group": "P4/mmm", "property": "Bader charges", "method": {"name": "r²SCAN, with Bader's analysis of the density", "program": "our DFT code", "known_error": "In our tests on over 100 crystals, our DFT code's and VASP's mean charges of an element differed by 0.01 e in the median, and by about 0.3 e at most, in perchlorates, where our DFT code's match a calculation with all the electrons."}, "notes": ["A Bader charge is not an oxidation state: in a salt it's usually smaller, and in an alloy it also counts how the atoms share the space.", "Our own script averages the atoms' charges, and gives any maximum of the density on a bond between two like atoms of a non-metal or metalloid to those atoms.", "Electrons between the atoms, as in an electride, count as an atom's unless the density has a maximum there.", "The values leave out spin–orbit coupling."], "structure": {"cell": {"a": 4.064, "c": 7.084}, "sites": [["Pd", "4i", 0, 0.5, 0.2936], ["Au", "1a", 0, 0, 0], ["Hg", "1c", 0.5, 0.5, 0], ["As", "1b", 0, 0, 0.5]], "relaxed_in": "r²SCAN", "starting_structure": "a calculated one, made by putting other elements into a structure from the Materials Project or the Crystallography Open Database and relaxing it with the learned potential PET-OMat"}, "values": {"mean_charges_e": {"Pd": -0.04, "Au": -0.22, "Hg": 0.18, "As": 0.2}, "mean_basin_volumes_Å3": {"Pd": 16.7, "Au": 18.4, "Hg": 17.7, "As": 14.2}}, "ground_state": {"method": "r²SCAN", "program": "our DFT code", "energy_above_hull_meV_per_atom": 0, "magnetic_order": "none"}, "run_times": {"this_property": ["Our DFT code, r²SCAN single point with Bader charges (7 atoms, 720 k-points): 25 s on 4 vCPUs (Intel Xeon)."]}}